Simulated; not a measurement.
{"material": "amorphous SiO₂/largely crystalline HfO₂ with an oxide layer of 75% U and 25% Te", "family": "dipole layers between amorphous silica and largely crystalline hafnia", "design": {"dopant": "Te", "codopant": "U", "share": 75}, "added_cations_1e14_per_cm2": {"Te": 1.81, "U": 5.44}, "method": "Learned potentials made this structure. NEP89 quenched the two films, and PET-MAD relaxed them, and then, with every mass set to 25 u, melted the middle of the stack at 5000 K, held it at 3200 K for 4.5 ps, cooled it to 1400 K in 9 ps and then to 100 K, and relaxed it. r²SCAN at 500 eV (PAW, Γ point, dipole correction) then relaxed it for up to 12 steps, towards 0.12 eV/Å. Atoms tagged 0 stayed where the potentials put them, and those tagged 2 moved as one body. The undoped stacks' and crystalline oxides' values were calculated beforehand in the DFT code, with the same PAW files. A threshold shift is the vacuum step of a blank, which is the same stack with a layer of HfO₂, less this stack's.", "check_against_measurements": "This method missed its check: for six elements, differences between mean shifts were 0.32 V off, where 0.25 was allowed and predicting no change gives 0.44. That supports a large change's direction, and not its size. The other quantities are unchecked. No measured shift was compared for Te. No measured shift was compared for U.", "limits": "There is no silicon channel, gate metal or fixed charge, and the layer was put at the interface by hand. The potentials have no explicit long-range electrostatics. PET-MAD's energies favour large dipoles more than r²SCAN's do, so it probably exaggerates differences between layers. The slab's free faces can set its gap. The melt's height is fixed by an assumed volume for each oxide, which the added thickness mostly repeats.", "note": "This is one small glass. Its step scatters from glass to glass by 0.6 to 1.2 V, depending on the layer, so only the mean of many is a prediction. A state's shares are as the DFT code divides it among the atoms, and another division would give other shares.", "zero_of_the_shifts": "The blank only adds HfO₂ to HfO₂, which should shift nothing, yet its vacuum step lies 0.26 ± 0.05 V from that of the stack with no layer, for an unknown cause. So the zero of these shifts is unsure by about that much, and those from the blank were mostly more negative than the measured ones.", "threshold_shift_of_all_cells_V": {"mean": -0.305, "standard_error": 0.071, "cells": 121, "mean_from_the_stack_with_no_layer": -0.029}, "r2SCAN": {"vacuum_step_hafnia_less_silica_eV": -1.245, "slab_gap_eV": 1.583, "highest_filled_state_shares": {"O": 0.95, "Si": 0.0, "Hf": 0.05, "U": 0.0, "Te": 0.0}, "lowest_empty_state_shares": {"O": 0.1, "Si": 0.0, "Hf": 0.01, "U": 0.89, "Te": 0.0}, "threshold_shift_V": -0.275, "largest_force_left_eV_per_angstrom": 0.072, "dopants": {"Te": {"effective_coordination_number": 2.97, "oxygen_bond_angstrom": 1.874, "share_of_its_oxygens_on_Si": 0.33, "share_of_its_oxygens_on_Hf": 0.5}, "U": {"effective_coordination_number": 4.53, "oxygen_bond_angstrom": 2.003, "share_of_its_oxygens_on_Si": 0.11, "share_of_its_oxygens_on_Hf": 0.61}}, "Si_O_Si_bridges": 45, "oxygens_on_one_Si": 6, "O_O_bonds": 0}, "structure_from_the_learned_potentials": {"cell_angstrom": [10.5, 10.5, 31.0], "elements": "O Si O Si O O O Si O O Si Si O O Si Si O Si O Si O O O O O O Si O O Si Si O Si O O O O O O O O O Si O Si Si Si Si O O O O O O O O Si Si O O O O Si Si O O Si O O O O Si O O Hf O Hf O O O O O O O Hf Hf O Hf O O O O O O O O O O O Hf O Hf O O O Hf Hf O Hf O Hf O O O O Hf O O O O O Hf Hf Hf O Hf O Hf O O O O O Hf Hf O Hf Hf Hf O Hf O Hf O O O U O O O O U O Te O O O U U O O O O Te O O O O O U O O O U", "tags": "100110101110011100010110001110011100100000011001011110001000101100111110121121111111111222122111222222212111222122212121222111112221211222211122111111111111111111111111111111", "positions_angstrom": [[6.585, 1.23, 12.502], [8.084, 5.656, 6.795], [2.458, 1.23, 7.992], [2.13, 0.447, 11.925], [4.065, 6.056, 10.099], [4.621, 7.228, 5.7], [2.59, 3.061, 10.013], [8.967, 0.831, 7.38], [3.82, 7.337, 12.372], [5.409, 8.273, 10.575], [3.149, 3.243, 11.525], [7.81, 8.662, 6.997], [7.625, 8.585, 8.63], [8.644, 5.373, 13.351], [3.088, 6.246, 11.389], [6.481, 9.108, 9.681], [8.011, 5.58, 8.424], [2.859, 3.557, 5.962], [8.404, 7.239, 6.468], [8.433, 6.067, 14.799], [5.014, 1.647, 7.438], [4.544, 0.659, 15.898], [9.172, 4.836, 10.738], [6.356, 9.006, 6.365], [0.539, 3.223, 8.16], [4.599, 8.04, 8.164], [6.191, 2.496, 11.524], [8.458, 7.296, 10.776], [9.745, 8.159, 20.068], [5.016, 5.669, 6.114], [3.93, 6.607, 8.59], [7.226, 10.01, 10.779], [1.231, 7.385, 9.399], [2.753, 4.771, 11.961], [9.648, 1.973, 6.431], [4.716, 5.544, 7.692], [1.221, 0.684, 10.586], [10.43, 6.488, 9.148], [6.643, 5.344, 6.03], [5.637, 10.237, 8.953], [2.336, 6.854, 8.348], [2.965, 3.714, 7.574], [6.07, 1.26, 8.585], [7.263, 3.622, 11.917], [4.444, 8.737, 11.823], [10.417, 3.417, 6.641], [4.815, 8.59, 6.634], [9.072, 8.432, 11.835], [9.85, 0.458, 8.674], [9.708, 9.63, 10.97], [10.191, 7.836, 12.799], [3.366, 9.917, 11.505], [1.762, 7.03, 10.89], [3.967, 4.629, 5.367], [7.546, 1.38, 7.938], [0.984, 8.976, 9.239], [6.844, 10.141, 12.342], [3.644, 0.997, 6.849], [3.87, 9.921, 6.419], [9.304, 4.615, 6.41], [4.736, 3.124, 11.782], [1.226, 3.705, 5.659], [8.96, 6.085, 9.728], [8.71, 4.271, 12.177], [8.76, 9.914, 6.592], [3.258, 1.998, 5.603], [0.165, 10.218, 9.84], [5.49, 9.39, 12.89], [6.144, 2.135, 9.94], [9.712, 10.066, 14.94], [0.23, 4.088, 15.317], [2.073, 2.758, 8.526], [3.332, 7.397, 19.67], [3.135, 9.065, 23.811], [8.238, 3.611, 20.099], [1.472, 2.57, 21.983], [1.383, 7.95, 24.096], [4.466, 7.088, 15.979], [6.976, 6.821, 14.494], [6.538, 7.164, 19.741], [6.968, 1.175, 16.97], [1.972, 7.777, 14.579], [4.637, 2.397, 21.82], [8.65, 5.433, 20.912], [3.074, 1.09, 21.497], [10.492, 5.445, 16.876], [1.211, 0.112, 21.061], [10.133, 0.038, 25.199], [8.382, 4.135, 25.625], [4.881, 4.134, 25.633], [5.652, 3.807, 15.839], [8.385, 1.329, 25.574], [1.385, 9.389, 25.623], [4.916, 7.422, 21.809], [2.943, 2.228, 19.81], [8.3, 5.017, 16.045], [10.132, 9.065, 23.81], [8.382, 9.387, 25.625], [4.882, 6.578, 25.576], [3.134, 5.285, 25.201], [10.13, 1.288, 23.615], [3.135, 0.034, 25.202], [1.38, 6.579, 25.568], [8.526, 2.654, 21.953], [1.379, 1.33, 25.572], [10.21, 1.614, 21.545], [10.121, 6.766, 21.513], [2.55, 1.977, 12.354], [6.633, 0.036, 25.201], [3.135, 3.815, 23.81], [8.381, 2.699, 24.099], [1.398, 7.759, 21.987], [6.629, 3.816, 23.812], [3.135, 1.288, 23.619], [4.883, 9.386, 25.629], [1.616, 3.824, 19.927], [6.628, 6.539, 23.619], [8.441, 2.468, 14.991], [6.63, 9.067, 23.809], [6.908, 1.978, 19.949], [10.132, 6.537, 23.615], [8.382, 7.95, 24.099], [6.631, 5.284, 25.203], [2.971, 6.517, 21.365], [6.29, 4.426, 21.113], [2.743, 8.066, 16.8], [4.891, 2.252, 18.239], [8.131, 7.82, 18.62], [1.386, 4.137, 25.625], [3.134, 6.538, 23.618], [4.886, 1.329, 25.578], [4.007, 4.826, 17.998], [8.384, 6.576, 25.569], [6.8, 6.365, 21.542], [7.749, 0.601, 18.681], [10.134, 3.813, 23.81], [4.883, 7.948, 24.1], [1.384, 2.699, 24.098], [10.134, 5.285, 25.198], [1.101, 5.478, 20.97], [4.898, 8.643, 19.78], [1.088, 4.334, 18.13], [4.882, 2.698, 24.102], [6.631, 1.29, 23.618], [9.697, 6.939, 15.352], [1.328, 10.323, 13.149], [3.494, 4.642, 16.278], [1.248, 8.355, 18.176], [8.686, 2.74, 18.063], [2.09, 9.794, 16.069], [3.495, 4.689, 20.6], [5.081, 3.259, 19.905], [1.846, 6.255, 16.615], [6.002, 8.107, 15.489], [4.025, 9.272, 17.921], [6.685, 9.566, 19.18], [1.507, 0.646, 18.302], [7.229, 3.205, 16.761], [0.367, 9.717, 19.263], [9.098, 9.57, 17.981], [9.301, 6.303, 18.199], [2.653, 2.596, 16.504], [6.987, 7.728, 17.0], [10.216, 2.522, 14.434], [9.361, 0.518, 20.056], [8.026, 9.178, 12.913], [8.297, 7.654, 22.072], [3.165, 4.554, 14.553], [6.717, 4.214, 18.637], [3.282, 0.84, 17.188], [4.168, 10.121, 20.811], [9.835, 3.167, 12.65], [10.239, 3.08, 20.13], [0.491, 8.87, 14.529]]}, "structure_after_r2SCAN": {"cell_angstrom": [10.5, 10.5, 31.0], "elements": "O Si O Si O O O Si O O Si Si O O Si Si O Si O Si O O O O O O Si O O Si Si O Si O O O O O O O O O Si O Si Si Si Si O O O O O O O O Si Si O O O O Si Si O O Si O O O O Si O O Hf O Hf O O O O O O O Hf Hf O Hf O O O O O O O O O O O Hf O Hf O O O Hf Hf O Hf O Hf O O O O Hf O O O O O Hf Hf Hf O Hf O Hf O O O O O Hf Hf O Hf Hf Hf O Hf O Hf O O O U O O O O U O Te O O O U U O O O O Te O O O O O U O O O U", "tags": "100110101110011100010110001110011100100000011001011110001000101100111110121121111111111222122111222222212111222122212121222111112221211222211122111111111111111111111111111111", "positions_angstrom": [[6.574, 1.196, 12.517], [8.084, 5.656, 6.795], [2.458, 1.23, 7.992], [2.16, 0.362, 11.92], [4.059, 6.031, 10.092], [4.621, 7.228, 5.7], [2.585, 3.023, 10.023], [8.967, 0.831, 7.38], [3.829, 7.305, 12.359], [5.437, 8.233, 10.562], [3.143, 3.194, 11.542], [7.81, 8.662, 6.997], [7.625, 8.585, 8.63], [8.792, 5.202, 13.334], [3.083, 6.211, 11.383], [6.483, 9.107, 9.676], [8.011, 5.58, 8.424], [2.859, 3.557, 5.962], [8.404, 7.239, 6.468], [8.535, 5.821, 14.798], [5.014, 1.647, 7.438], [4.549, 0.254, 15.892], [9.212, 4.764, 10.702], [6.356, 9.006, 6.365], [0.539, 3.223, 8.16], [4.599, 8.04, 8.164], [6.186, 2.46, 11.532], [8.439, 7.227, 10.79], [9.749, 7.797, 20.071], [5.016, 5.669, 6.114], [3.93, 6.607, 8.59], [7.219, 10.002, 10.784], [1.232, 7.385, 9.4], [2.747, 4.735, 11.96], [9.648, 1.973, 6.431], [4.716, 5.544, 7.692], [1.179, 0.638, 10.642], [10.43, 6.488, 9.148], [6.643, 5.344, 6.03], [5.637, 10.237, 8.953], [2.336, 6.854, 8.348], [2.965, 3.714, 7.574], [6.07, 1.26, 8.585], [7.278, 3.577, 11.9], [4.457, 8.699, 11.792], [10.417, 3.417, 6.641], [4.815, 8.59, 6.634], [9.051, 8.372, 11.836], [9.85, 0.458, 8.674], [9.683, 9.561, 10.959], [10.171, 7.752, 12.796], [3.402, 9.883, 11.414], [1.762, 7.01, 10.889], [3.967, 4.629, 5.367], [7.546, 1.38, 7.938], [0.984, 8.976, 9.239], [6.834, 10.106, 12.347], [3.644, 0.997, 6.849], [3.87, 9.921, 6.419], [9.304, 4.615, 6.41], [4.732, 3.09, 11.802], [1.226, 3.705, 5.659], [8.971, 6.045, 9.732], [8.766, 4.142, 12.124], [8.76, 9.914, 6.592], [3.258, 1.998, 5.603], [0.139, 10.194, 9.849], [5.475, 9.358, 12.88], [6.132, 2.118, 9.948], [9.823, 9.843, 14.908], [0.332, 3.783, 15.276], [2.073, 2.758, 8.526], [3.344, 6.998, 19.635], [3.115, 8.66, 23.815], [8.25, 3.237, 20.108], [1.462, 2.175, 21.985], [1.363, 7.546, 24.1], [4.539, 6.711, 15.995], [7.063, 6.551, 14.513], [6.549, 6.788, 19.747], [7.035, 0.849, 16.942], [2.025, 7.452, 14.645], [4.648, 1.98, 21.797], [8.638, 5.066, 20.897], [3.048, 0.697, 21.511], [10.562, 5.113, 16.854], [1.198, -0.273, 21.064], [10.114, -0.368, 25.203], [8.362, 3.73, 25.629], [4.861, 3.73, 25.637], [5.732, 3.473, 15.823], [8.365, 0.924, 25.578], [1.365, 8.984, 25.627], [4.903, 7.043, 21.798], [2.952, 1.838, 19.802], [8.403, 4.706, 15.995], [10.112, 8.66, 23.814], [8.362, 8.982, 25.629], [4.863, 6.173, 25.58], [3.114, 4.88, 25.205], [10.11, 0.883, 23.619], [3.115, -0.371, 25.206], [1.36, 6.174, 25.572], [8.51, 2.265, 21.947], [1.359, 0.926, 25.576], [10.193, 1.223, 21.555], [10.114, 6.387, 21.525], [2.558, 1.902, 12.358], [6.613, -0.37, 25.206], [3.116, 3.41, 23.814], [8.361, 2.294, 24.103], [1.385, 7.372, 21.976], [6.609, 3.411, 23.816], [3.115, 0.883, 23.623], [4.864, 8.981, 25.633], [1.596, 3.437, 19.926], [6.608, 6.134, 23.624], [8.54, 2.18, 14.982], [6.611, 8.662, 23.813], [6.888, 1.62, 19.942], [10.113, 6.132, 23.619], [8.362, 7.545, 24.103], [6.612, 4.879, 25.207], [2.955, 6.138, 21.347], [6.283, 4.047, 21.08], [2.788, 7.658, 16.82], [4.904, 1.777, 18.259], [8.143, 7.428, 18.626], [1.366, 3.732, 25.629], [3.114, 6.133, 23.622], [4.866, 0.924, 25.582], [4.036, 4.338, 17.984], [8.364, 6.171, 25.573], [6.793, 5.986, 21.549], [7.743, 0.223, 18.672], [10.114, 3.408, 23.814], [4.863, 7.543, 24.104], [1.365, 2.294, 24.102], [10.114, 4.88, 25.202], [1.092, 5.107, 20.944], [4.91, 8.254, 19.805], [1.053, 3.957, 18.141], [4.862, 2.293, 24.106], [6.612, 0.885, 23.622], [9.788, 6.69, 15.376], [1.464, 10.127, 13.159], [3.577, 4.202, 16.235], [1.223, 7.94, 18.124], [8.735, 2.386, 18.08], [2.159, 9.437, 16.125], [3.49, 4.303, 20.606], [5.066, 2.868, 19.902], [1.977, 5.814, 16.612], [6.027, 7.782, 15.489], [4.062, 8.895, 17.924], [6.664, 9.217, 19.196], [1.428, 0.228, 18.329], [7.328, 2.881, 16.744], [0.371, 9.326, 19.25], [9.101, 9.196, 17.985], [9.323, 5.948, 18.172], [2.701, 2.161, 16.489], [6.997, 7.45, 17.002], [10.275, 2.275, 14.329], [9.355, 0.148, 20.044], [8.006, 9.12, 12.907], [8.284, 7.269, 22.065], [3.26, 4.131, 14.511], [6.757, 3.85, 18.591], [3.338, 0.438, 17.226], [4.121, 9.719, 20.808], [9.826, 2.965, 12.58], [10.238, 2.692, 20.154], [0.598, 8.636, 14.518]]}, "run_times": ["melt and quench of 2 cells with the learned potential PET-MAD, 64 runs (174 atoms): 2,227 to 6,177 s each on 4 vCPUs (AMD EPYC, Intel Xeon).", "r²SCAN relaxation, 127 runs (174 atoms): 573 to 6,241 s each on 16 vCPUs (AMD EPYC, Intel Xeon).", "HSE06 single point, 4 runs (174 atoms): 844 to 1,177 s each on 16 vCPUs (AMD EPYC)."]}